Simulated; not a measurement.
{"what": "Modifying a surface, as before an etch: added F, on bare Pd(111)", "coverage": "12 F atoms in the cell, which is 15.3 per nm², or 1 for each (1×1) cell of the unreconstructed face", "series": "The coverage changes, through 1, 3, 4, 6, 9, 12, 18 and 24 in the cell.", "method": "Plane-wave PAW DFT in our DFT code, with a smooth cutoff centred on 570 eV, a shifted 4×4 mesh, a dipole correction, and Gaussian smearing of 0.2 eV, extrapolated to zero. Slabs and gases were relaxed in r²SCAN+rVV10. RPBE and rev-vdW-DF2 are single points on the r²SCAN+rVV10 structures and lattice, and of those only rev-vdW-DF2 has dispersion. The cell keeps the untreated lattice, so a modified layer can be strained. Energies have no zero-point, thermal or spin–orbit terms, and none is a barrier. Each slab's energy had a search for lower electronic states, spin-polarised ones included. Each gas is the lowest of a few shapes, in each functional's own lowest spin, which needn't be the measured ground state.", "starting_surface": "Pd₆₀, over 78.6 Å². The slab was cut from the bulk crystal, with 5 atomic layers. The lowest 2 are held at the bulk's places.", "search": "Basin hopping with short anneals, on the learned potentials PET-MAD-XS and PET-MAD-S (1.6), which have no spin, tried 21,630 structures, with the added atoms on the surface, in its bonds and beneath it. From the lowest, 200 more were tried on another learned potential. The lowest structures at a lower coverage (repeated at other sites) and with other added elements were also tried here, first on a learned potential. The surface's own atoms could move, but none was added or lost. A structure didn't count if a molecule had come off, if two like added atoms had bonded, if one lay among the held atoms, or if it stood over 6 Å above the starting top. DFT calculated 19 of them and relaxed 6, with PET-MAD-S choosing the optimiser's steps. The lowest in this cell needn't be the real surface's form, nor one that it can reach.", "known_errors": "This kind's check against measurements passed for structures, and missed for energies and levels. In r²SCAN+rVV10, 25 bond lengths of adatoms on metals, Si and Ge were off by a mean 1.3% (0.03 Å), and the commonest site was right in all 30 layers, though for I on Ni(100) the lowest structure was a rebuilt one, and not the measured overlayer. It overbound H, O, Cl and I on metals by a mean 12% of the bond to the free atom (0.41 eV in 14 cases, against a mark of 8%), and by 28% in the four with a halogen. On those 14, rev-vdW-DF2 erred by 12% and RPBE by 5%. They take the lowest calculated coverage, which can be below the measured one. In r²SCAN+rVV10, eight changes of a work function, ionisation energy or electron affinity were off by a mean 38% (0.51 eV, against a mark of 25%), and 11 of 12 measured signs were right. The largest error was 87% (2.6 eV), for O on diamond, where the search found a rebuilt layer that the real surface needn't have. Against nine measured enthalpies of reactions among main-group gases, the bare electronic energies were off by a mean 2% (0.16 eV) in r²SCAN+rVV10, 8% in RPBE, 5% in rev-vdW-DF2 and 2% in HSE06. Against four of tungsten's fluorides, which also lack spin–orbit coupling, r²SCAN+rVV10 overbound by a mean 7% (0.9 eV). Removal energies haven't been checked against measurements, and aren't etch rates. They can jump by several eV between coverages, with how well the hole heals. Of about 1,600 whose remaining atoms another calculation also reached, a fifth were over 10% lower with the rest in its lowest known form. RPBE's removal energies can be far below the others'. In one test each on Si, TiN and HfO₂, relaxing the slabs in RPBE at its own volume raised them by 1, 5 and 19% (up to 0.65 eV), which closed under a fifth of that difference. A second search, twice as hard and from another seed, ended over 0.05 eV a cell above or below the first in 3 of 78 plain overlayers, and in 33 of 76 rebuilt layers. Those 33 differed by a median 3% of the mean reaction energy (0.04 eV), and four by over 10%. On the same structures and one k-point, VASP differed from our DFT code by a mean 0.7% in both 173 reaction energies (0.01 eV) and 100 removal energies (0.03 eV). Lower structures can still have been missed. A rebuilt layer's shift of levels depends on the structure that its search ended in, which all the methods share. In 76 such layers a second search moved it by a mean 22% (0.24 eV) in r²SCAN+rVV10, and by up to 2 eV, with a change of sign. It moved 78 plain overlayers' shifts by a mean 4%, and seven of those by 0.05 to 0.5 eV.", "doubts": ["Some of these results are doubtful; see the notes after them."], "lowest_structure_in_r²SCAN+rVV10": "Back bonds broken in the cell: 22. Added atoms that lie beneath a neighbour: 2. Atoms other than H, N, O, S and halogens that lie over 1.2 Å from the starting places that they best match: 3 Pd (up to 3.7 Å; 3 lifted by over 1.5 Å, and at most 2.6).", "reaction_energies_eV (negative is downhill)": [{"reaction": "1/2 F₂(g) → F(surface)", "mean_from_the_starting_surface": {"r²SCAN+rVV10": -2.23, "RPBE": -1.68, "rev-vdW-DF2": -1.95}, "methods_on_its_sign": "they agree", "mean_from_9_to_12_in_the_cell": {"r²SCAN+rVV10": -2.07, "RPBE": -1.73, "rev-vdW-DF2": -1.89}}, {"reaction": "F(g) → F(surface)", "mean_from_the_starting_surface": {"r²SCAN+rVV10": -3.09, "RPBE": -2.66, "rev-vdW-DF2": -3.13}, "methods_on_its_sign": "they agree"}, {"reaction": "HF(g) → F(surface) + 1/2 H₂(g)", "mean_from_the_starting_surface": {"r²SCAN+rVV10": 0.58, "RPBE": 1.02, "rev-vdW-DF2": 0.76}, "methods_on_its_sign": "they agree"}], "taking_off_an_atom": {"about": "The energy to take one atom of the surface into the gas, alone or with ligands from within 5 Å. PET-MAD-S ranked up to 12 unlike atoms that have enough within that reach, mostly with only their own and the nearest others, and DFT relaxed what the easiest of those left behind. That had no further search, so each value is an upper bound on its reaction's energy in this cell. A lone atom was taken from a modified site. Bonds and moves are net changes, since a like atom can drop into the hole. Only these products were tried.", "from_this_surface": [{"leaves_as": "Pd(g)", "its_unpaired_electrons_in_r²SCAN+rVV10": 0, "energy_eV": {"r²SCAN+rVV10": 4.69, "RPBE": 3.01, "rev-vdW-DF2": 4.16}, "methods_on_the_sign": "they agree", "bonds_cut": {"Pd–Pd": 7, "Pd–F": 2}, "net_bonds_gained_by_the_rest": {"Pd–F": 2}, "atoms_tried": 12, "largest_move_of_the_rest_Å": 1.49, "doubts": ["Some of these results are doubtful; see the notes after them."], "notes_on_the_results": {"doubts": ["It's magnetic in r²SCAN+rVV10 (25.8 μB over all atoms) but hardly or not at all in RPBE, so that may be r²SCAN's known excess of magnetism.", "In r²SCAN+rVV10 the program warned of: unconfirmed state.", "In RPBE the program warned of: unconfirmed state.", "In rev-vdW-DF2 the program warned of: unconfirmed state."]}}, {"leaves_as": "PdF₂(g)", "its_unpaired_electrons_in_r²SCAN+rVV10": 2, "energy_eV": {"r²SCAN+rVV10": 3.65, "RPBE": 1.62, "rev-vdW-DF2": 3.11}, "methods_on_the_sign": "they agree", "bonds_cut": {"Pd–Pd": 7, "Pd–F": 3}, "net_bonds_gained_by_the_rest": {"Pd–Pd": 1}, "its_ligands": "It had 2 of its 2 ligands already.", "atoms_tried": 12, "largest_move_of_the_rest_Å": 2.35, "doubts": ["Some of these results are doubtful; see the notes after them."], "notes_on_the_results": {"doubts": ["It's magnetic in r²SCAN+rVV10 (24.6 μB over all atoms) but hardly or not at all in RPBE, so that may be r²SCAN's known excess of magnetism.", "In r²SCAN+rVV10 the program warned of: unconfirmed state.", "In RPBE the program warned of: unconfirmed state.", "In rev-vdW-DF2 the program warned of: unconfirmed state."]}}], "from_the_starting_surface": [{"leaves_as": "Pd(g)", "its_unpaired_electrons_in_r²SCAN+rVV10": 0, "energy_eV": {"r²SCAN+rVV10": 5.48, "RPBE": 3.9, "rev-vdW-DF2": 4.99}, "methods_on_the_sign": "they agree", "bonds_cut": {"Pd–Pd": 9}, "atoms_tried": 1, "largest_move_of_the_rest_Å": 0.06, "doubts": ["Some of these results are doubtful; see the notes after them."], "notes_on_the_results": {"doubts": ["It's magnetic in r²SCAN+rVV10 (23.8 μB over all atoms) but hardly or not at all in RPBE, so that may be r²SCAN's known excess of magnetism.", "In r²SCAN+rVV10 the program warned of: unconfirmed state.", "In RPBE the program warned of: unconfirmed state.", "In rev-vdW-DF2 the program warned of: unconfirmed state."]}}]}, "the_modified_layer": {"about": "All in r²SCAN+rVV10, as means over each group. For the surface's own atoms, two numbers are the values before and after the modification. Bonds are judged by distance. A back bond joins two of the starting surface's atoms, other than H and terminal groups, and counts as broken once it's 25% longer or another atom has gone into it. ICOHP (more negative for a stronger covalent bond, and not a bond energy) and the bond order ICOBI come from our DFT code's own, still provisional projection, and compare only between bonds of the same elements. Bader's charges are left out where their basins are in doubt. Löwdin's depend on the projection, and show only trends.", "added_atoms": [{"atoms": "8 F, bonded to 2 Pd", "height_over_those_Å": 0.81, "Bader_charge_e": -0.58, "Löwdin_charge_e": -0.5, "F–Pd": {"length_Å": 2.015, "range_Å": [1.94, 2.15], "ICOHP_eV": -2.32, "ICOBI": 0.31}}, {"atoms": "2 F, bonded to 3 Pd", "height_over_those_Å": 0.62, "Bader_charge_e": -0.66, "Löwdin_charge_e": -0.59, "F–Pd": {"length_Å": 2.285, "range_Å": [2.19, 2.46], "ICOHP_eV": -1.02, "ICOBI": 0.13}}, {"atoms": "2 F, bonded to 3 Pd, with at least one of those over 0.6 Å above it", "height_over_those_Å": 0.8, "Bader_charge_e": -0.62, "Löwdin_charge_e": -0.54, "F–Pd": {"length_Å": 2.164, "range_Å": [1.98, 2.3], "ICOHP_eV": -1.52, "ICOBI": 0.19}}], "lowest_and_highest_added_atom_over_the_starting_top_Å": [-0.13, 3.35], "mean_distance_to_the_nearest_like_added_atom_Å": {"F": 2.73}, "the_surface's_atoms": [{"atoms": "6 Pd, bonded to 1 F of the added atoms", "rise_Å": -0.01, "Bader_charge_e": [-0.01, 0.23], "change_of_Löwdin_charge_e": 0.22, "size_of_the_Hirshfeld_moment_μB": [0.38, 0.56], "back_bonds_an_atom": {"before": 10.0, "kept": 9.0, "broken": 1.0}, "kept_back_bonds": {"to": "Pd", "length_Å": [2.752, 2.76], "ICOHP_eV": [-0.89, -0.88], "ICOBI": [0.16, 0.165]}}, {"atoms": "5 Pd, bonded to 2 F of the added atoms", "rise_Å": -0.04, "Bader_charge_e": [-0.04, 0.41], "change_of_Löwdin_charge_e": 0.4, "size_of_the_Hirshfeld_moment_μB": [0.35, 0.68], "back_bonds_an_atom": {"before": 9.0, "kept": 7.2, "broken": 1.8}, "kept_back_bonds": {"to": "Pd", "length_Å": [2.755, 2.765], "ICOHP_eV": [-0.9, -0.86], "ICOBI": [0.169, 0.173]}}, {"atoms": "3 lifted Pd, bonded to 4 F of the added atoms", "rise_Å": 2.51, "Bader_charge_e": [-0.04, 1.18], "change_of_Löwdin_charge_e": 0.99, "size_of_the_Hirshfeld_moment_μB": [0.35, 0.07], "back_bonds_an_atom": {"before": 9.0, "kept": 1.0, "broken": 8.0}, "kept_back_bonds": {"to": "Pd", "length_Å": [2.751, 3.119], "ICOHP_eV": [-0.96, -0.33], "ICOBI": [0.18, 0.086]}}], "broken_back_bonds_in_the_cell": 22, "the_cell's_net_and_summed_absolute_moments_μB": {"before": [24.22, 24.2], "after": [26.44, 26.4]}}, "levels_eV": {"work_function_before_and_after": {"r²SCAN+rVV10": [5.26, 6.71], "RPBE": [5.03, 6.29], "rev-vdW-DF2": [5.5, 6.67]}, "its_change": {"r²SCAN+rVV10": 1.45, "RPBE": 1.26, "rev-vdW-DF2": 1.17}}, "other_structures": {"others_that_r²SCAN+rVV10_relaxed_to_within_0.01_to_0.2_eV_a_cell": 1, "some_with_other_sites_or_bonds (which needn't be the next lowest)": [{"r²SCAN+rVV10_energy_above_this_one_eV_a_cell": 4.09, "added_atoms": "12 F bonded to 2 Pd. Broken bonds of the surface's own: 0."}]}, "structure": {"about": "Relaxed in r²SCAN+rVV10, in Cartesian Å, and without its 36 deepest atoms.", "cell": [[9.529, 0.0, 0.0], [-4.765, 8.253, 0.0], [0.0, 0.0, 28.0]], "added": ["F 3.34 5.76 14.33", "F 5.77 4.38 14.28", "F -3.76 7.19 14.13", "F -1.25 4.33 13.10", "F -1.22 7.05 12.98", "F 2.02 7.77 12.96", "F -0.48 1.05 12.95", "F 2.19 4.03 12.61", "F 4.80 2.62 12.48", "F 2.28 1.19 12.10", "F 3.76 5.31 10.86", "F -4.20 7.53 10.85"], "others": ["Pd -2.53 5.74 13.56", "Pd 3.88 7.49 13.54", "Pd 4.02 4.20 13.37", "Pd 1.54 5.53 11.00", "Pd -0.84 4.11 11.00", "Pd 6.21 5.44 10.98", "Pd 1.60 8.23 10.95", "Pd -0.82 6.84 10.94", "Pd 6.39 2.74 10.92", "Pd 1.52 2.71 10.92", "Pd 8.77 1.25 10.90", "Pd 3.94 1.29 10.89", "Pd 0.78 4.11 8.77", "Pd 0.78 6.84 8.76", "Pd 7.92 2.73 8.76", "Pd 3.22 5.50 8.75", "Pd -3.98 6.94 8.75", "Pd 3.16 0.00 8.74", "Pd 5.54 1.34 8.74", "Pd -1.62 5.49 8.72", "Pd 5.55 4.11 8.72", "Pd 0.82 1.40 8.72", "Pd 3.19 2.77 8.72", "Pd 3.16 8.24 8.70"]}, "notes_on_the_results": {"doubts": ["It's magnetic in r²SCAN+rVV10 (26.4 μB over all atoms) but hardly or not at all in RPBE, so that may be r²SCAN's known excess of magnetism.", "In r²SCAN+rVV10 the program warned of: unconfirmed state.", "In RPBE the program warned of: unconfirmed state.", "In rev-vdW-DF2 the program warned of: unconfirmed state.", "Of the starting surface: It's magnetic in r²SCAN+rVV10 (24.2 μB over all atoms) but hardly or not at all in RPBE, so that may be r²SCAN's known excess of magnetism."]}, "run_times": ["r²SCAN+rVV10 relaxation of the starting surface in our DFT code, with other functionals' single points (60 atoms): 1,795 s on 16 vCPUs (AMD EPYC).", "r²SCAN+rVV10 relaxations of a gas in our DFT code, with other functionals' single points, 6 runs (1 to 3 atoms): 29 to 1,939 s each on 8 vCPUs (AMD EPYC, Intel Xeon).", "relaxations with the treatment undone, on the learned potential PET-MAD-S (1.6): 23 s on 32 vCPUs (AMD EPYC 9755).", "r²SCAN+rVV10 relaxations of the surfaces that products leave behind, in our DFT code, with other functionals' single points, 2 runs (59 to 69 atoms): 1,076 to 3,761 s each on 32 vCPUs (AMD EPYC).", "basin hopping on the learned potentials PET-MAD-XS and PET-MAD-S (1.6), 2 runs (72 atoms): 1,625 to 2,174 s each on 16 vCPUs (AMD EPYC).", "random changes to structures, with no calculation: 8 s on 4 vCPUs (AMD EPYC).", "relaxations with a learned potential, and not DFT, 4 runs (72 atoms): 1 to 23 s each on one shared H100.", "r²SCAN+rVV10 relaxations of a coverage's candidates in our DFT code, with other functionals' single points (72 atoms): 5,432 s on 32 vCPUs (AMD EPYC)."]}